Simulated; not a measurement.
{"material": "amorphous Al₀.₈Mg₀.₂O₁.₄ on GaN", "family": "amorphous insulators on GaN and silicon carbide", "design": {"channel": "GaN", "host": "Al", "guest": "Mg", "share": 0.2, "nitrogen": 0}, "what": "one periodic stack of amorphous Al₀.₈Mg₀.₂O₁.₄ and GaN(0001), with two interfaces", "formula": "Al44Ga120Mg11H18N120O86", "method": "Quenched from the melt with the learned potential PET-MAD, and partly relaxed in r²SCAN with the channel's inner planes held. The barriers use this stack's line-up, HSE06 edges for the channel, and dielectric-dependent PBE0 edges for the vibrating glass. The channel is two mirrored halves, whose backs are capped with hydrogen and face each other across a gap.", "check_against_measurements": {"summary": "Barriers for holes were compared with 18 photoemission values from three groups, mostly of simple oxides on GaN. A change of insulator within one group's values was 0.63 eV off, against 1.03 eV for predicting no change, but among the metal oxides alone it was hardly better than predicting no change. Barriers for electrons failed the same check (1.6 eV off, no better than no change), and oxynitrides, the interface's own dipole and the other properties are unchecked.", "properties": {"barrier for holes": {"bar": "missed, with an error in a change of 0.63 eV, where 0.5 was allowed and predicting no change gives 1.03", "least_change_taken_as_resolved": "0.65 eV"}}, "failed": {"barrier for electrons": "an error in a change of 1.63 eV, against a bar of 0.50 and 1.60 for predicting no change"}}, "known_limit": "Against 12 measured cases on GaN and SiC, ten of this method's conduction edges were within about 0.8 eV, as often high as low. MgO's was about 3 eV too low, and that of an oxide of Al and Ti 1.5 eV too high. So a change in the barrier for electrons between insulators was no better than predicting none.", "caveats": ["By our own rule, a cell is partly crystallised if its cations' strongest Bragg peak is over half a perfect crystal's. Glassy ones have 0.15 to 0.4 of it, and some lie between.", "The hybrid's gaps of these glasses can miss those of real films by about 2 eV either way. Silica's is 9.9 eV against a measured 8.9 (Afanas'ev and Stesmans, 2000), and MgO's barriers on GaN are 2.3 eV for holes and 0.1 for electrons, against a measured 1.2 and 2.8 (Supardan and colleagues, 2019)."], "against_photoemission": "This very pair wasn't compared. In the check's Al₂O₃ on GaN, the insulator's conduction edge over the channel's valence edge is 0.13 eV above the median of 3 series of measurements (whose values span 0.8 eV), and the barrier for holes is within 0.1 eV of the median of 2 series of measurements (whose values span 0.8 eV). This design may miss by another amount.", "quench_ps": 13.8, "partly_crystallised": false, "strongest_bragg_peak_of_the_cations": 0.209, "barriers_ev": {"electrons": 2.886, "holes": 0.942}, "r2scan_gap_at_one_k_point_ev": 1.215, "largest_force_left_ev_angstrom": 0.043, "structure_from_learned_potential": {"lattice_angstrom": [[9.567, 5.524, 0.0], [-9.567, 5.524, 0.0], [0.0, 0.0, 45.998]], "sites_fractional": [["Ga", 0.0027, 0.5043, 0.6092], ["Ga", 0.1729, 0.8306, 0.6108], ["Ga", 0.0031, 0.0024, 0.6084], ["Ga", 0.1699, 0.3319, 0.6072], ["Ga", 0.3347, 0.665, 0.6081], ["Ga", 0.3307, 0.1585, 0.6083], ["Ga", 0.4976, 0.5009, 0.6099], ["Ga", 0.6686, 0.836, 0.6129], ["Ga", 0.4997, 0.0019, 0.6102], ["Ga", 0.6653, 0.3398, 0.6113], ["Ga", 0.8413, 0.6747, 0.6107], ["Ga", 0.8367, 0.1728, 0.6114], ["N", 0.1689, 0.6665, 0.5948], ["N", 0.3349, 0.9952, 0.5948], ["N", 0.1682, 0.1647, 0.5941], ["N", 0.3354, 0.5004, 0.594], ["N", 0.5037, 0.8355, 0.5971], ["N", 0.4969, 0.332, 0.5967], ["N", 0.6702, 0.6702, 0.5983], ["N", 0.8333, 0.0022, 0.5971], ["N", 0.6676, 0.1723, 0.5974], ["N", 0.8332, 0.5034, 0.5965], ["N", 0.0073, 0.8355, 0.5962], ["N", 0.0016, 0.3359, 0.5965], ["Ga", 0.1669, 0.6669, 0.553], ["Ga", 0.3334, 0.9987, 0.553], ["Ga", 0.167, 0.1662, 0.5525], ["Ga", 0.3338, 0.5001, 0.5525], ["Ga", 0.501, 0.834, 0.554], ["Ga", 0.4997, 0.3331, 0.5538], ["Ga", 0.6674, 0.6677, 0.5544], ["Ga", 0.8328, 0.0002, 0.5541], ["Ga", 0.6668, 0.1677, 0.5543], ["Ga", 0.833, 0.5003, 0.5538], ["Ga", 0.0015, 0.8334, 0.5536], ["Ga", 0.9997, 0.3335, 0.5536], ["N", 0.0, 0.5, 0.5396], ["N", 0.1667, 0.8333, 0.5396], ["N", 0.0, 0.0, 0.5396], ["N", 0.1667, 0.3333, 0.5396], ["N", 0.3333, 0.6667, 0.5396], ["N", 0.3333, 0.1667, 0.5396], ["N", 0.5, 0.5, 0.5396], ["N", 0.6667, 0.8333, 0.5396], ["N", 0.5, 0.0, 0.5396], ["N", 0.6667, 0.3333, 0.5396], ["N", 0.8333, 0.6667, 0.5396], ["N", 0.8333, 0.1667, 0.5396], ["Ga", 0.0, 0.5, 0.497], ["Ga", 0.1667, 0.8333, 0.497], ["Ga", 0.0, 0.0, 0.497], ["Ga", 0.1667, 0.3333, 0.497], ["Ga", 0.3333, 0.6667, 0.497], ["Ga", 0.3333, 0.1667, 0.497], ["Ga", 0.5, 0.5, 0.497], ["Ga", 0.6667, 0.8333, 0.497], ["Ga", 0.5, 0.0, 0.497], ["Ga", 0.6667, 0.3333, 0.497], ["Ga", 0.8333, 0.6667, 0.497], ["Ga", 0.8333, 0.1667, 0.497], ["N", 0.1667, 0.6667, 0.4831], ["N", 0.3333, 1.0, 0.4831], ["N", 0.1667, 0.1667, 0.4831], ["N", 0.3333, 0.5, 0.4831], ["N", 0.5, 0.8333, 0.4831], ["N", 0.5, 0.3333, 0.4831], ["N", 0.6667, 0.6667, 0.4831], ["N", 0.8333, 1.0, 0.4831], ["N", 0.6667, 0.1667, 0.4831], ["N", 0.8333, 0.5, 0.4831], ["N", 0.0, 0.8333, 0.4831], ["N", 1.0, 0.3333, 0.4831], ["Ga", 0.1667, 0.6667, 0.4406], ["Ga", 0.3333, 1.0, 0.4406], ["Ga", 0.1667, 0.1667, 0.4406], ["Ga", 0.3333, 0.5, 0.4406], ["Ga", 0.5, 0.8333, 0.4406], ["Ga", 0.5, 0.3333, 0.4406], ["Ga", 0.6667, 0.6667, 0.4406], ["Ga", 0.8333, 1.0, 0.4406], ["Ga", 0.6667, 0.1667, 0.4406], ["Ga", 0.8333, 0.5, 0.4406], ["Ga", 0.0, 0.8333, 0.4406], ["Ga", 1.0, 0.3333, 0.4406], ["N", 0.0, 0.5, 0.4267], ["N", 0.1667, 0.8333, 0.4267], ["N", 0.0, 0.0, 0.4267], ["N", 0.1667, 0.3333, 0.4267], ["N", 0.3333, 0.6667, 0.4267], ["N", 0.3333, 0.1667, 0.4267], ["N", 0.5, 0.5, 0.4267], ["N", 0.6667, 0.8333, 0.4267], ["N", 0.5, 0.0, 0.4267], ["N", 0.6667, 0.3333, 0.4267], ["N", 0.8333, 0.6667, 0.4267], ["N", 0.8333, 0.1667, 0.4267], ["Ga", 0.0, 0.5, 0.3841], ["Ga", 0.1667, 0.8333, 0.3841], ["Ga", 0.0, 0.0, 0.3841], ["Ga", 0.1667, 0.3333, 0.3841], ["Ga", 0.3333, 0.6667, 0.3841], ["Ga", 0.3333, 0.1667, 0.3841], ["Ga", 0.5, 0.5, 0.3841], ["Ga", 0.6667, 0.8333, 0.3841], ["Ga", 0.5, 0.0, 0.3841], ["Ga", 0.6667, 0.3333, 0.3841], ["Ga", 0.8333, 0.6667, 0.3841], ["Ga", 0.8333, 0.1667, 0.3841], ["N", 0.1667, 0.6667, 0.3702], ["N", 0.3333, 1.0, 0.3702], ["N", 0.1667, 0.1667, 0.3702], ["N", 0.3333, 0.5, 0.3702], ["N", 0.5, 0.8333, 0.3702], ["N", 0.5, 0.3333, 0.3702], ["N", 0.6667, 0.6667, 0.3702], ["N", 0.8333, 1.0, 0.3702], ["N", 0.6667, 0.1667, 0.3702], ["N", 0.8333, 0.5, 0.3702], ["N", 0.0, 0.8333, 0.3702], ["N", 1.0, 0.3333, 0.3702], ["H", 0.3333, 1.0, 0.348], ["H", 0.1667, 0.1667, 0.348], ["H", 0.3333, 0.5, 0.348], ["H", 0.5, 0.8333, 0.348], ["H", 0.6667, 0.6667, 0.348], ["H", 0.6667, 0.1667, 0.348], ["H", 0.8333, 0.5, 0.348], ["H", 0.0, 0.8333, 0.348], ["H", 1.0, 0.3333, 0.348], ["Ga", 1.0, 0.5072, 0.9992], ["Ga", 0.1729, 0.8371, 0.0005], ["Ga", 0.9964, 0.9987, 0.0079], ["Ga", 0.1703, 0.3369, 0.0007], ["Ga", 0.3352, 0.6715, 0.0038], ["Ga", 0.332, 0.1645, 0.9996], ["Ga", 0.5014, 0.5093, 0.9994], ["Ga", 0.6669, 0.8341, 0.9984], ["Ga", 0.5017, 0.9995, 0.0015], ["Ga", 0.6575, 0.3273, 0.0011], ["Ga", 0.8264, 0.6597, 0.9981], ["Ga", 0.834, 0.1726, 0.9999], ["N", 0.1657, 0.6696, 0.0148], ["N", 0.3354, 0.0017, 0.0147], ["N", 0.1655, 0.166, 0.0137], ["N", 0.3332, 0.5028, 0.0153], ["N", 0.5044, 0.8349, 0.0152], ["N", 0.4935, 0.3366, 0.0132], ["N", 0.6697, 0.6718, 0.0141], ["N", 0.832, 0.0023, 0.0144], ["N", 0.6648, 0.1663, 0.0151], ["N", 0.828, 0.4957, 0.0139], ["N", 0.9995, 0.8306, 0.0119], ["N", 0.0032, 0.3395, 0.0125], ["Ga", 0.166, 0.6663, 0.057], ["Ga", 0.3341, 0.0003, 0.0569], ["Ga", 0.1686, 0.1685, 0.0573], ["Ga", 0.3342, 0.5005, 0.0571], ["Ga", 0.5014, 0.8338, 0.0571], ["Ga", 0.4995, 0.3345, 0.0561], ["Ga", 0.6671, 0.6675, 0.0561], ["Ga", 0.8306, 0.9999, 0.0572], ["Ga", 0.6663, 0.1667, 0.0569], ["Ga", 0.8326, 0.4992, 0.0562], ["Ga", 0.9995, 0.8304, 0.0567], ["Ga", 0.0004, 0.3346, 0.0558], ["N", 0.0, 0.5, 0.0704], ["N", 0.1667, 0.8333, 0.0704], ["N", 0.0, 0.0, 0.0704], ["N", 0.1667, 0.3333, 0.0704], ["N", 0.3333, 0.6667, 0.0704], ["N", 0.3333, 0.1667, 0.0704], ["N", 0.5, 0.5, 0.0704], ["N", 0.6667, 0.8333, 0.0704], ["N", 0.5, 0.0, 0.0704], ["N", 0.6667, 0.3333, 0.0704], ["N", 0.8333, 0.6667, 0.0704], ["N", 0.8333, 0.1667, 0.0704], ["Ga", 0.0, 0.5, 0.1129], ["Ga", 0.1667, 0.8333, 0.1129], ["Ga", 0.0, 0.0, 0.1129], ["Ga", 0.1667, 0.3333, 0.1129], ["Ga", 0.3333, 0.6667, 0.1129], ["Ga", 0.3333, 0.1667, 0.1129], ["Ga", 0.5, 0.5, 0.1129], ["Ga", 0.6667, 0.8333, 0.1129], ["Ga", 0.5, 0.0, 0.1129], ["Ga", 0.6667, 0.3333, 0.1129], ["Ga", 0.8333, 0.6667, 0.1129], ["Ga", 0.8333, 0.1667, 0.1129], ["N", 0.1667, 0.6667, 0.1268], ["N", 0.3333, 1.0, 0.1268], ["N", 0.1667, 0.1667, 0.1268], ["N", 0.3333, 0.5, 0.1268], ["N", 0.5, 0.8333, 0.1268], ["N", 0.5, 0.3333, 0.1268], ["N", 0.6667, 0.6667, 0.1268], ["N", 0.8333, 1.0, 0.1268], ["N", 0.6667, 0.1667, 0.1268], ["N", 0.8333, 0.5, 0.1268], ["N", 0.0, 0.8333, 0.1268], ["N", 1.0, 0.3333, 0.1268], ["Ga", 0.1667, 0.6667, 0.1694], ["Ga", 0.3333, 1.0, 0.1694], ["Ga", 0.1667, 0.1667, 0.1694], ["Ga", 0.3333, 0.5, 0.1694], ["Ga", 0.5, 0.8333, 0.1694], ["Ga", 0.5, 0.3333, 0.1694], ["Ga", 0.6667, 0.6667, 0.1694], ["Ga", 0.8333, 1.0, 0.1694], ["Ga", 0.6667, 0.1667, 0.1694], ["Ga", 0.8333, 0.5, 0.1694], ["Ga", 0.0, 0.8333, 0.1694], ["Ga", 1.0, 0.3333, 0.1694], ["N", 0.0, 0.5, 0.1833], ["N", 0.1667, 0.8333, 0.1833], ["N", 0.0, 0.0, 0.1833], ["N", 0.1667, 0.3333, 0.1833], ["N", 0.3333, 0.6667, 0.1833], ["N", 0.3333, 0.1667, 0.1833], ["N", 0.5, 0.5, 0.1833], ["N", 0.6667, 0.8333, 0.1833], ["N", 0.5, 0.0, 0.1833], ["N", 0.6667, 0.3333, 0.1833], ["N", 0.8333, 0.6667, 0.1833], ["N", 0.8333, 0.1667, 0.1833], ["Ga", 0.0, 0.5, 0.2258], ["Ga", 0.1667, 0.8333, 0.2258], ["Ga", 0.0, 0.0, 0.2258], ["Ga", 0.1667, 0.3333, 0.2258], ["Ga", 0.3333, 0.6667, 0.2258], ["Ga", 0.3333, 0.1667, 0.2258], ["Ga", 0.5, 0.5, 0.2258], ["Ga", 0.6667, 0.8333, 0.2258], ["Ga", 0.5, 0.0, 0.2258], ["Ga", 0.6667, 0.3333, 0.2258], ["Ga", 0.8333, 0.6667, 0.2258], ["Ga", 0.8333, 0.1667, 0.2258], ["N", 0.1667, 0.6667, 0.2398], ["N", 0.3333, 1.0, 0.2398], ["N", 0.1667, 0.1667, 0.2398], ["N", 0.3333, 0.5, 0.2398], ["N", 0.5, 0.8333, 0.2398], ["N", 0.5, 0.3333, 0.2398], ["N", 0.6667, 0.6667, 0.2398], ["N", 0.8333, 1.0, 0.2398], ["N", 0.6667, 0.1667, 0.2398], ["N", 0.8333, 0.5, 0.2398], ["N", 0.0, 0.8333, 0.2398], ["N", 1.0, 0.3333, 0.2398], ["H", 0.3333, 1.0, 0.2619], ["H", 0.1667, 0.1667, 0.2619], ["H", 0.3333, 0.5, 0.2619], ["H", 0.5, 0.8333, 0.2619], ["H", 0.6667, 0.6667, 0.2619], ["H", 0.6667, 0.1667, 0.2619], ["H", 0.8333, 0.5, 0.2619], ["H", 0.0, 0.8333, 0.2619], ["H", 1.0, 0.3333, 0.2619], ["O", 0.6807, 0.2137, 0.8087], ["Al", 0.8212, 0.3922, 0.7272], ["Al", 0.7996, 0.2328, 0.8987], ["Al", 0.8563, 0.5774, 0.7745], ["O", 0.4061, 0.648, 0.8081], ["O", 0.4719, 0.4821, 0.8714], ["O", 0.7309, 0.6961, 0.8977], ["O", 0.1872, 0.4159, 0.8558], ["Al", 0.9143, 0.7915, 0.8884], ["Al", 0.9842, 0.8653, 0.6716], ["O", 0.9994, 0.5382, 0.6486], ["O", 0.9885, 0.5509, 0.9607], ["O", 0.1242, 0.4604, 0.7919], ["O", 0.6682, 0.3979, 0.6508], ["Mg", 0.6758, 0.6886, 0.939], ["Al", 0.1811, 0.1555, 0.6659], ["O", 0.4588, 0.4747, 0.7587], ["O", 0.0627, 0.9352, 0.7524], ["O", 0.811, 0.1598, 0.9615], ["Mg", 0.9771, 0.2749, 0.6849], ["O", 0.362, 0.4987, 0.7052], ["O", 0.4747, 0.1518, 0.9055], ["O", 0.2825, 0.1948, 0.7364], ["O", 0.3785, 0.9983, 0.7068], ["Mg", 0.7208, 0.1097, 0.7365], ["O", 0.157, 0.3822, 0.7391], ["Al", 0.3363, 0.5153, 0.876], ["O", 0.8974, 0.6607, 0.8647], ["O", 0.9811, 0.9447, 0.8681], ["Al", 0.6727, 0.0097, 0.947], ["O", 0.9905, 0.7075, 0.7962], ["O", 0.9516, 0.4666, 0.8515], ["Al", 0.3044, 0.4759, 0.6651], ["O", 0.1443, 0.4727, 0.6851], ["Al", 0.2335, 0.0121, 0.7273], ["O", 0.2469, 0.7745, 0.805], ["Al", 0.6315, 0.8297, 0.7525], ["O", 0.3885, 0.6901, 0.8713], ["O", 0.3041, 0.6709, 0.7513], ["O", 0.7944, 0.6318, 0.9593], ["O", 0.6775, 0.0628, 0.9111], ["Mg", 0.18, 0.9971, 0.9311], ["O", 0.6, 0.7296, 0.7197], ["O", 0.5017, 0.5698, 0.9617], ["O", 0.9495, 0.2161, 0.8308], ["O", 0.8736, 0.51, 0.6997], ["Al", 0.1763, 0.6412, 0.6678], ["Al", 0.2643, 0.6351, 0.7886], ["O", 0.1854, 0.7915, 0.8607], ["O", 0.0229, 0.0063, 0.6481], ["O", 0.6303, 0.3051, 0.9613], ["Al", 0.0681, 0.6982, 0.9376], ["O", 0.8195, 0.1745, 0.6515], ["O", 0.6843, 0.196, 0.8682], ["O", 0.5431, 0.9226, 0.7482], ["O", 0.457, 0.9473, 0.8526], ["Al", 0.324, 0.9786, 0.6698], ["Mg", 0.7957, 0.4625, 0.9455], ["Al", 0.3009, 0.902, 0.8334], ["O", 0.4442, 0.1954, 0.8448], ["O", 0.1878, 0.3121, 0.6462], ["O", 0.8909, 0.2811, 0.7216], ["O", 0.4723, 0.4987, 0.6497], ["Al", 0.3476, 0.292, 0.769], ["Al", 0.8899, 0.8321, 0.737], ["O", 0.442, 0.3493, 0.9237], ["Al", 0.7975, 0.1392, 0.8092], ["Al", 0.2892, 0.7604, 0.8848], ["Al", 0.5193, 0.3941, 0.6721], ["Al", 0.064, 0.9978, 0.8334], ["Al", 0.7067, 0.8496, 0.6919], ["O", 0.879, 0.6996, 0.652], ["O", 0.8871, 0.1855, 0.7748], ["O", 0.2056, 0.8136, 0.651], ["Al", 0.6626, 0.0279, 0.6639], ["O", 0.2251, 0.3622, 0.9622], ["O", 0.6857, 0.861, 0.9579], ["O", 0.8162, 0.9352, 0.7499], ["O", 0.9326, 0.9403, 0.8075], ["O", 0.1468, 0.96, 0.691], ["O", 0.1917, 0.6833, 0.9172], ["Al", 0.4806, 0.2286, 0.9391], ["O", 0.8245, 0.4041, 0.9078], ["O", 0.2903, 0.4687, 0.9136], ["O", 0.4093, 0.8946, 0.9084], ["O", 0.6966, 0.0014, 0.6993], ["O", 0.6675, 0.4276, 0.8608], ["O", 0.4363, 0.213, 0.7862], ["Al", 0.2674, 0.304, 0.9287], ["Al", 0.0068, 0.3617, 0.7609], ["Al", 0.4986, 0.5633, 0.7955], ["O", 0.2701, 0.7192, 0.7018], ["O", 0.1543, 0.1437, 0.9144], ["O", 0.0197, 0.8099, 0.9193], ["Al", 0.5302, 0.5469, 0.7238], ["O", 0.9582, 0.2505, 0.8893], ["O", 0.2635, 0.9031, 0.7534], ["Al", 0.5313, 0.0449, 0.8872], ["O", 0.3235, 0.1336, 0.9601], ["Mg", 0.9947, 0.0691, 0.772], ["O", 0.6081, 0.4803, 0.7025], ["O", 0.3929, 0.3955, 0.8114], ["Al", 0.8433, 0.5286, 0.6649], ["O", 0.7019, 0.4583, 0.7926], ["O", 0.5015, 0.0108, 0.6515], ["O", 0.6393, 0.7275, 0.7815], ["O", 0.8623, 0.8452, 0.6983], ["O", 0.2014, 0.9743, 0.8158], ["O", 0.2011, 0.8439, 0.9595], ["O", 0.3435, 0.2819, 0.6842], ["Al", 0.24, 0.5548, 0.7199], ["Mg", 0.1761, 0.338, 0.8157], ["Al", 0.6189, 0.2858, 0.7796], ["O", 0.1854, 0.1704, 0.8447], ["Al", 0.3668, 0.8509, 0.7318], ["O", 0.6682, 0.8658, 0.6536], ["Al", 0.3393, 0.5382, 0.9485], ["O", 0.185, 0.2, 0.7887], ["O", 0.0853, 0.1828, 0.6948], ["O", 0.6918, 0.956, 0.8166], ["Al", 0.6504, 0.5926, 0.8646], ["Al", 0.1397, 0.8573, 0.7816], ["O", 0.5011, 0.9682, 0.9615], ["O", 0.6646, 0.2609, 0.7448], ["Mg", 0.4644, 0.304, 0.8815], ["O", 0.3303, 0.6788, 0.9629], ["Al", 0.3308, 0.2091, 0.8193], ["Al", 0.0087, 0.3482, 0.8564], ["Mg", 0.0353, 0.6573, 0.834], ["Al", 0.8383, 0.4871, 0.8742], ["Mg", 0.0591, 0.1462, 0.8793], ["Al", 0.2333, 0.2989, 0.7148], ["O", 0.8192, 0.6628, 0.7476], ["O", 0.3072, 0.6236, 0.647], ["O", 0.6586, 0.7024, 0.8363], ["O", 0.9276, 0.4748, 0.7587], ["Al", 0.3452, 0.8259, 0.9429], ["Mg", 0.512, 0.8002, 0.8372], ["Al", 0.7514, 0.8362, 0.8103], ["Al", 0.6247, 0.2638, 0.8404], ["O", 0.3036, 0.105, 0.647]]}, "structure_after_r2scan": {"lattice_angstrom": [[9.567, 5.524, 0.0], [-9.567, 5.524, 0.0], [0.0, 0.0, 45.998]], "sites_fractional": [["Ga", 0.0027, 0.5034, 0.6092], ["Ga", 0.1734, 0.8294, 0.611], ["Ga", 0.0028, 0.0007, 0.6085], ["Ga", 0.1705, 0.3304, 0.6072], ["Ga", 0.3343, 0.6635, 0.6082], ["Ga", 0.3304, 0.1568, 0.6084], ["Ga", 0.4976, 0.4997, 0.6099], ["Ga", 0.6684, 0.8351, 0.613], ["Ga", 0.4997, 0.001, 0.6105], ["Ga", 0.6654, 0.3385, 0.6111], ["Ga", 0.8414, 0.6732, 0.6109], ["Ga", 0.8367, 0.1717, 0.6115], ["N", 0.169, 0.6656, 0.5948], ["N", 0.3352, 0.9939, 0.5948], ["N", 0.168, 0.1629, 0.594], ["N", 0.3356, 0.4994, 0.594], ["N", 0.5034, 0.8344, 0.5971], ["N", 0.4967, 0.3307, 0.5966], ["N", 0.6705, 0.6694, 0.5983], ["N", 0.8334, 0.0012, 0.5971], ["N", 0.6677, 0.1711, 0.5973], ["N", 0.8332, 0.5024, 0.5963], ["N", 0.0073, 0.8341, 0.5962], ["N", 0.002, 0.3348, 0.5965], ["Ga", 0.167, 0.667, 0.5532], ["Ga", 0.3334, 0.9985, 0.5532], ["Ga", 0.167, 0.166, 0.5526], ["Ga", 0.3338, 0.5001, 0.5527], ["Ga", 0.501, 0.8339, 0.5543], ["Ga", 0.4996, 0.333, 0.5539], ["Ga", 0.6675, 0.6678, 0.5546], ["Ga", 0.8328, 0.0001, 0.5543], ["Ga", 0.6667, 0.1675, 0.5544], ["Ga", 0.833, 0.5004, 0.5539], ["Ga", 0.0016, 0.8332, 0.5538], ["Ga", 0.9997, 0.3334, 0.5538], ["N", 0.0, 0.5, 0.5396], ["N", 0.1667, 0.8333, 0.5396], ["N", 0.0, 0.0, 0.5396], ["N", 0.1667, 0.3333, 0.5396], ["N", 0.3333, 0.6667, 0.5396], ["N", 0.3333, 0.1667, 0.5396], ["N", 0.5, 0.5, 0.5396], ["N", 0.6667, 0.8333, 0.5396], ["N", 0.5, 0.0, 0.5396], ["N", 0.6667, 0.3333, 0.5396], ["N", 0.8333, 0.6667, 0.5396], ["N", 0.8333, 0.1667, 0.5396], ["Ga", 0.0, 0.5, 0.497], ["Ga", 0.1667, 0.8333, 0.497], ["Ga", 0.0, 0.0, 0.497], ["Ga", 0.1667, 0.3333, 0.497], ["Ga", 0.3333, 0.6667, 0.497], ["Ga", 0.3333, 0.1667, 0.497], ["Ga", 0.5, 0.5, 0.497], ["Ga", 0.6667, 0.8333, 0.497], ["Ga", 0.5, 0.0, 0.497], ["Ga", 0.6667, 0.3333, 0.497], ["Ga", 0.8333, 0.6667, 0.497], ["Ga", 0.8333, 0.1667, 0.497], ["N", 0.1667, 0.6667, 0.4831], ["N", 0.3333, 1.0, 0.4831], ["N", 0.1667, 0.1667, 0.4831], ["N", 0.3333, 0.5, 0.4831], ["N", 0.5, 0.8333, 0.4831], ["N", 0.5, 0.3333, 0.4831], ["N", 0.6667, 0.6667, 0.4831], ["N", 0.8333, 1.0, 0.4831], ["N", 0.6667, 0.1667, 0.4831], ["N", 0.8333, 0.5, 0.4831], ["N", 0.0, 0.8333, 0.4831], ["N", 1.0, 0.3333, 0.4831], ["Ga", 0.1667, 0.6667, 0.4406], ["Ga", 0.3333, 1.0, 0.4406], ["Ga", 0.1667, 0.1667, 0.4406], ["Ga", 0.3333, 0.5, 0.4406], ["Ga", 0.5, 0.8333, 0.4406], ["Ga", 0.5, 0.3333, 0.4406], ["Ga", 0.6667, 0.6667, 0.4406], ["Ga", 0.8333, 1.0, 0.4406], ["Ga", 0.6667, 0.1667, 0.4406], ["Ga", 0.8333, 0.5, 0.4406], ["Ga", 0.0, 0.8333, 0.4406], ["Ga", 1.0, 0.3333, 0.4406], ["N", 0.0, 0.5, 0.4267], ["N", 0.1667, 0.8333, 0.4267], ["N", 0.0, 0.0, 0.4267], ["N", 0.1667, 0.3333, 0.4267], ["N", 0.3333, 0.6667, 0.4267], ["N", 0.3333, 0.1667, 0.4267], ["N", 0.5, 0.5, 0.4267], ["N", 0.6667, 0.8333, 0.4267], ["N", 0.5, 0.0, 0.4267], ["N", 0.6667, 0.3333, 0.4267], ["N", 0.8333, 0.6667, 0.4267], ["N", 0.8333, 0.1667, 0.4267], ["Ga", 0.0, 0.5, 0.3841], ["Ga", 0.1667, 0.8333, 0.3841], ["Ga", 0.0, 0.0, 0.3841], ["Ga", 0.1667, 0.3333, 0.3841], ["Ga", 0.3333, 0.6667, 0.3841], ["Ga", 0.3333, 0.1667, 0.3841], ["Ga", 0.5, 0.5, 0.3841], ["Ga", 0.6667, 0.8333, 0.3841], ["Ga", 0.5, 0.0, 0.3841], ["Ga", 0.6667, 0.3333, 0.3841], ["Ga", 0.8333, 0.6667, 0.3841], ["Ga", 0.8333, 0.1667, 0.3841], ["N", 0.1667, 0.6667, 0.3702], ["N", 0.3333, 1.0, 0.3702], ["N", 0.1667, 0.1667, 0.3702], ["N", 0.3333, 0.5, 0.3702], ["N", 0.5, 0.8333, 0.3702], ["N", 0.5, 0.3333, 0.3702], ["N", 0.6667, 0.6667, 0.3702], ["N", 0.8333, 1.0, 0.3702], ["N", 0.6667, 0.1667, 0.3702], ["N", 0.8333, 0.5, 0.3702], ["N", 0.0, 0.8333, 0.3702], ["N", 1.0, 0.3333, 0.3702], ["H", 0.3333, 1.0, 0.348], ["H", 0.1667, 0.1667, 0.348], ["H", 0.3333, 0.5, 0.348], ["H", 0.5, 0.8333, 0.348], ["H", 0.6667, 0.6667, 0.348], ["H", 0.6667, 0.1667, 0.348], ["H", 0.8333, 0.5, 0.348], ["H", 0.0, 0.8333, 0.348], ["H", 1.0, 0.3333, 0.348], ["Ga", 0.9985, 0.5064, 0.9986], ["Ga", 0.1723, 0.836, 0.9999], ["Ga", 0.9957, 0.9981, 0.007], ["Ga", 0.169, 0.3357, 0.0003], ["Ga", 0.3344, 0.6702, 0.0031], ["Ga", 0.3309, 0.163, 0.9992], ["Ga", 0.5, 0.5082, 0.9987], ["Ga", 0.6658, 0.8332, 0.998], ["Ga", 0.5006, 0.9985, 0.0009], ["Ga", 0.6556, 0.326, 0.0003], ["Ga", 0.8241, 0.6579, 0.9978], ["Ga", 0.8327, 0.1714, 0.9995], ["N", 0.165, 0.6685, 0.0145], ["N", 0.3346, 0.0003, 0.0146], ["N", 0.1649, 0.1654, 0.0136], ["N", 0.3324, 0.502, 0.0151], ["N", 0.5033, 0.834, 0.015], ["N", 0.4924, 0.3356, 0.013], ["N", 0.6677, 0.6707, 0.014], ["N", 0.8312, 0.0012, 0.0143], ["N", 0.6635, 0.1658, 0.0148], ["N", 0.8265, 0.4942, 0.0137], ["N", 0.9986, 0.8297, 0.0118], ["N", 0.0021, 0.3388, 0.0124], ["Ga", 0.1659, 0.6662, 0.0566], ["Ga", 0.3341, 0.0002, 0.0566], ["Ga", 0.1685, 0.1684, 0.057], ["Ga", 0.3342, 0.5005, 0.0568], ["Ga", 0.5012, 0.8338, 0.0568], ["Ga", 0.4994, 0.3345, 0.0557], ["Ga", 0.6666, 0.6674, 0.0559], ["Ga", 0.8305, 0.9998, 0.0569], ["Ga", 0.666, 0.1667, 0.0566], ["Ga", 0.8322, 0.4988, 0.0558], ["Ga", 0.9994, 0.8303, 0.0564], ["Ga", 0.0003, 0.3347, 0.0555], ["N", 0.0, 0.5, 0.0704], ["N", 0.1667, 0.8333, 0.0704], ["N", 0.0, 0.0, 0.0704], ["N", 0.1667, 0.3333, 0.0704], ["N", 0.3333, 0.6667, 0.0704], ["N", 0.3333, 0.1667, 0.0704], ["N", 0.5, 0.5, 0.0704], ["N", 0.6667, 0.8333, 0.0704], ["N", 0.5, 0.0, 0.0704], ["N", 0.6667, 0.3333, 0.0704], ["N", 0.8333, 0.6667, 0.0704], ["N", 0.8333, 0.1667, 0.0704], ["Ga", 0.0, 0.5, 0.1129], ["Ga", 0.1667, 0.8333, 0.1129], ["Ga", 0.0, 0.0, 0.1129], ["Ga", 0.1667, 0.3333, 0.1129], ["Ga", 0.3333, 0.6667, 0.1129], ["Ga", 0.3333, 0.1667, 0.1129], ["Ga", 0.5, 0.5, 0.1129], ["Ga", 0.6667, 0.8333, 0.1129], ["Ga", 0.5, 0.0, 0.1129], ["Ga", 0.6667, 0.3333, 0.1129], ["Ga", 0.8333, 0.6667, 0.1129], ["Ga", 0.8333, 0.1667, 0.1129], ["N", 0.1667, 0.6667, 0.1268], ["N", 0.3333, 1.0, 0.1268], ["N", 0.1667, 0.1667, 0.1268], ["N", 0.3333, 0.5, 0.1268], ["N", 0.5, 0.8333, 0.1268], ["N", 0.5, 0.3333, 0.1268], ["N", 0.6667, 0.6667, 0.1268], ["N", 0.8333, 1.0, 0.1268], ["N", 0.6667, 0.1667, 0.1268], ["N", 0.8333, 0.5, 0.1268], ["N", 0.0, 0.8333, 0.1268], ["N", 1.0, 0.3333, 0.1268], ["Ga", 0.1667, 0.6667, 0.1694], ["Ga", 0.3333, 1.0, 0.1694], ["Ga", 0.1667, 0.1667, 0.1694], ["Ga", 0.3333, 0.5, 0.1694], ["Ga", 0.5, 0.8333, 0.1694], ["Ga", 0.5, 0.3333, 0.1694], ["Ga", 0.6667, 0.6667, 0.1694], ["Ga", 0.8333, 1.0, 0.1694], ["Ga", 0.6667, 0.1667, 0.1694], ["Ga", 0.8333, 0.5, 0.1694], ["Ga", 0.0, 0.8333, 0.1694], ["Ga", 1.0, 0.3333, 0.1694], ["N", 0.0, 0.5, 0.1833], ["N", 0.1667, 0.8333, 0.1833], ["N", 0.0, 0.0, 0.1833], ["N", 0.1667, 0.3333, 0.1833], ["N", 0.3333, 0.6667, 0.1833], ["N", 0.3333, 0.1667, 0.1833], ["N", 0.5, 0.5, 0.1833], ["N", 0.6667, 0.8333, 0.1833], ["N", 0.5, 0.0, 0.1833], ["N", 0.6667, 0.3333, 0.1833], ["N", 0.8333, 0.6667, 0.1833], ["N", 0.8333, 0.1667, 0.1833], ["Ga", 0.0, 0.5, 0.2258], ["Ga", 0.1667, 0.8333, 0.2258], ["Ga", 0.0, 0.0, 0.2258], ["Ga", 0.1667, 0.3333, 0.2258], ["Ga", 0.3333, 0.6667, 0.2258], ["Ga", 0.3333, 0.1667, 0.2258], ["Ga", 0.5, 0.5, 0.2258], ["Ga", 0.6667, 0.8333, 0.2258], ["Ga", 0.5, 0.0, 0.2258], ["Ga", 0.6667, 0.3333, 0.2258], ["Ga", 0.8333, 0.6667, 0.2258], ["Ga", 0.8333, 0.1667, 0.2258], ["N", 0.1667, 0.6667, 0.2398], ["N", 0.3333, 1.0, 0.2398], ["N", 0.1667, 0.1667, 0.2398], ["N", 0.3333, 0.5, 0.2398], ["N", 0.5, 0.8333, 0.2398], ["N", 0.5, 0.3333, 0.2398], ["N", 0.6667, 0.6667, 0.2398], ["N", 0.8333, 1.0, 0.2398], ["N", 0.6667, 0.1667, 0.2398], ["N", 0.8333, 0.5, 0.2398], ["N", 0.0, 0.8333, 0.2398], ["N", 1.0, 0.3333, 0.2398], ["H", 0.3333, 1.0, 0.2619], ["H", 0.1667, 0.1667, 0.2619], ["H", 0.3333, 0.5, 0.2619], ["H", 0.5, 0.8333, 0.2619], ["H", 0.6667, 0.6667, 0.2619], ["H", 0.6667, 0.1667, 0.2619], ["H", 0.8333, 0.5, 0.2619], ["H", 0.0, 0.8333, 0.2619], ["H", 1.0, 0.3333, 0.2619], ["O", 0.6772, 0.2067, 0.8084], ["Al", 0.8197, 0.386, 0.7276], ["Al", 0.7971, 0.2299, 0.8981], ["Al", 0.8522, 0.5706, 0.7745], ["O", 0.4019, 0.6375, 0.8076], ["O", 0.4645, 0.4732, 0.8706], ["O", 0.7264, 0.6854, 0.8974], ["O", 0.1827, 0.4097, 0.8547], ["Al", 0.9097, 0.7829, 0.8878], ["Al", 0.9825, 0.8631, 0.6719], ["O", 0.9984, 0.5361, 0.6484], ["O", 0.9841, 0.5475, 0.9602], ["O", 0.1204, 0.4511, 0.7915], ["O", 0.6678, 0.3962, 0.6503], ["Mg", 0.6725, 0.6855, 0.9383], ["Al", 0.1815, 0.1521, 0.666], ["O", 0.4554, 0.4666, 0.7576], ["O", 0.0588, 0.9284, 0.7521], ["O", 0.809, 0.1567, 0.9613], ["Mg", 0.9749, 0.2708, 0.6857], ["O", 0.3608, 0.4948, 0.7048], ["O", 0.4684, 0.144, 0.9052], ["O", 0.2796, 0.1876, 0.7363], ["O", 0.3757, 0.9916, 0.7071], ["Mg", 0.7214, 0.1036, 0.7375], ["O", 0.1555, 0.3765, 0.7388], ["Al", 0.3305, 0.5084, 0.8751], ["O", 0.8987, 0.6558, 0.8643], ["O", 0.9752, 0.9367, 0.868], ["Al", 0.6705, 0.0075, 0.9465], ["O", 0.9864, 0.7008, 0.796], ["O", 0.9458, 0.4583, 0.8503], ["Al", 0.3026, 0.4722, 0.6652], ["O", 0.1428, 0.468, 0.6848], ["Al", 0.2311, 0.0053, 0.7275], ["O", 0.2427, 0.7636, 0.8057], ["Al", 0.6277, 0.8228, 0.753], ["O", 0.3848, 0.6832, 0.8708], ["O", 0.3016, 0.6643, 0.7513], ["O", 0.788, 0.6276, 0.9594], ["O", 0.6767, 0.0606, 0.9108], ["Mg", 0.1735, 0.9921, 0.9305], ["O", 0.5968, 0.7258, 0.7195], ["O", 0.4977, 0.5648, 0.961], ["O", 0.9443, 0.2062, 0.8307], ["O", 0.873, 0.5004, 0.6995], ["Al", 0.1745, 0.6369, 0.6681], ["Al", 0.2595, 0.626, 0.7886], ["O", 0.1838, 0.7879, 0.8609], ["O", 0.022, 0.0032, 0.648], ["O", 0.6249, 0.303, 0.9606], ["Al", 0.0671, 0.6938, 0.9369], ["O", 0.8187, 0.1734, 0.6515], ["O", 0.6804, 0.1919, 0.8679], ["O", 0.5404, 0.9163, 0.7483], ["O", 0.4537, 0.9405, 0.8525], ["Al", 0.3213, 0.9743, 0.6703], ["Mg", 0.7907, 0.4604, 0.9444], ["Al", 0.2978, 0.8946, 0.8331], ["O", 0.4411, 0.1887, 0.8442], ["O", 0.1906, 0.3091, 0.6458], ["O", 0.8916, 0.2763, 0.7225], ["O", 0.4708, 0.4953, 0.6495], ["Al", 0.3443, 0.2846, 0.7692], ["Al", 0.8861, 0.8248, 0.7371], ["O", 0.4305, 0.3394, 0.9229], ["Al", 0.793, 0.1316, 0.809], ["Al", 0.2903, 0.7581, 0.8843], ["Al", 0.5189, 0.392, 0.672], ["Al", 0.0597, 0.9894, 0.8334], ["Al", 0.7054, 0.8479, 0.6923], ["O", 0.8793, 0.6972, 0.652], ["O", 0.8831, 0.1777, 0.7746], ["O", 0.2075, 0.8103, 0.6508], ["Al", 0.6625, 0.0271, 0.6643], ["O", 0.2203, 0.3594, 0.9618], ["O", 0.6836, 0.8586, 0.9577], ["O", 0.8122, 0.9281, 0.7496], ["O", 0.9287, 0.9309, 0.8074], ["O", 0.146, 0.9563, 0.6908], ["O", 0.192, 0.6811, 0.9169], ["Al", 0.4737, 0.2227, 0.9384], ["O", 0.8207, 0.4009, 0.9071], ["O", 0.2842, 0.4636, 0.9128], ["O", 0.4128, 0.8889, 0.9081], ["O", 0.6989, 0.0012, 0.6994], ["O", 0.6637, 0.4233, 0.8601], ["O", 0.4321, 0.2023, 0.7855], ["Al", 0.2575, 0.2984, 0.9279], ["Al", 0.0037, 0.3541, 0.7606], ["Al", 0.4926, 0.5537, 0.7943], ["O", 0.2671, 0.7137, 0.7019], ["O", 0.1417, 0.1361, 0.915], ["O", 0.015, 0.8032, 0.9191], ["Al", 0.529, 0.5433, 0.7233], ["O", 0.9554, 0.2477, 0.8887], ["O", 0.2582, 0.8941, 0.7536], ["Al", 0.5293, 0.0406, 0.8866], ["O", 0.3185, 0.1272, 0.96], ["Mg", 0.9901, 0.0609, 0.7721], ["O", 0.6105, 0.4825, 0.7015], ["O", 0.3875, 0.3848, 0.8096], ["Al", 0.842, 0.5251, 0.6652], ["O", 0.6971, 0.4501, 0.7921], ["O", 0.5016, 0.01, 0.6516], ["O", 0.6361, 0.7185, 0.7814], ["O", 0.8602, 0.8415, 0.6984], ["O", 0.1984, 0.9672, 0.8155], ["O", 0.1988, 0.8394, 0.9591], ["O", 0.3447, 0.2778, 0.6842], ["Al", 0.2378, 0.5494, 0.72], ["Mg", 0.1721, 0.3286, 0.815], ["Al", 0.6148, 0.2776, 0.7792], ["O", 0.1817, 0.1617, 0.8448], ["Al", 0.3638, 0.8443, 0.7323], ["O", 0.6682, 0.8652, 0.6536], ["Al", 0.3355, 0.5341, 0.9476], ["O", 0.1802, 0.1881, 0.7885], ["O", 0.0857, 0.1804, 0.6944], ["O", 0.6873, 0.9481, 0.8156], ["Al", 0.6426, 0.5839, 0.8643], ["Al", 0.1328, 0.8512, 0.7812], ["O", 0.499, 0.9658, 0.9612], ["O", 0.6624, 0.2545, 0.7444], ["Mg", 0.455, 0.2945, 0.8805], ["O", 0.3293, 0.6759, 0.9625], ["Al", 0.3245, 0.1967, 0.8186], ["Al", 0.0043, 0.3415, 0.8554], ["Mg", 0.0363, 0.6515, 0.8335], ["Al", 0.8348, 0.4819, 0.8732], ["Mg", 0.05, 0.1373, 0.8787], ["Al", 0.2326, 0.2935, 0.715], ["O", 0.817, 0.6553, 0.7471], ["O", 0.3046, 0.619, 0.6468], ["O", 0.6563, 0.6988, 0.8369], ["O", 0.9255, 0.4696, 0.7588], ["Al", 0.3437, 0.8226, 0.9423], ["Mg", 0.5079, 0.7925, 0.8364], ["Al", 0.7474, 0.828, 0.8104], ["Al", 0.6215, 0.2593, 0.8397], ["O", 0.3011, 0.0999, 0.6467]]}, "definitions": "The barrier for holes is the channel's valence edge less the insulator's, and that for electrons is the insulator's conduction edge less the channel's. By our own rule, the glass's valence edge passes over one filled level for every 20 anions, which in oxides usually puts it 0.2 to 0.7 eV under the highest, and with nitrogen can put it further. Its conduction edge passes over up to as many empty levels that are spread over fewer than ten atoms.", "run_times": ["r²SCAN and HSE06 on the channel's crystal (4 atoms): 11 s on 16 vCPUs (Intel Xeon).", "melt, quench and vibrations of the glass with PET-MAD, 6 runs (120 atoms): 1,024 to 1,135 s each on 4 vCPUs (Intel Xeon).", "r²SCAN relaxation of the glass in the DFT code, 6 runs (120 atoms): 125 to 513 s each on 16 vCPUs (AMD EPYC, Intel Xeon).", "levels of the glass in the DFT code, once with HSE06 and twice with dielectric-dependent PBE0, 6 runs (120 atoms): 179 to 343 s each on 16 vCPUs (AMD EPYC, Intel Xeon).", "melt and quench of the insulator on the channel with PET-MAD, 10 runs (309 atoms): 1,320 to 1,928 s each on 16 vCPUs (AMD EPYC).", "r²SCAN relaxation of the stack in the DFT code, 10 runs (399 atoms): 326 to 770 s each on 16 vCPUs (AMD EPYC, Intel Xeon)."]}